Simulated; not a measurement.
{"formula": "Na3CeAc2S6", "space_group": "C2/m", "property": "band gap", "method": {"name": "HSE06, without phonons or spin–orbit coupling", "program": "dft", "known_error": "We have no test on such magnets, and in our tests on 44 magnetic insulators of 3d metals HSE06 missed the measured gap by 0.7 eV on average."}, "notes": ["Spin–orbit coupling, which is left out, splits a partly filled f shell, and may change this gap markedly.", "Coordinates of k are in the reciprocal axes of the conventional cell.", "The remaining notes are on the crystal's structure and ground state.", "r²SCAN leaves the 4f electron of trivalent Ce at the Fermi level, which can make an insulator a metal. A partly filled 4f shell has several states in r²SCAN, and a calculation can end in one that is up to 0.1 eV per atom above the lowest.", "r²SCAN+rVV10 can choose the wrong magnetic order, or give one to a crystal that really has none."], "caution": "The crystal's structure or ground state is in some doubt; see the notes after the results.", "structure": {"cell": {"a": 7.417, "b": 12.852, "c": 7.026, "beta": 110.57}, "sites": [["Na", "2a", 0, 0, 0], ["Na", "4g", 0, 0.3361, 0], ["Ce", "2d", 0, 0.5, 0.5], ["Ac", "4h", 0, 0.1669, 0.5], ["S", "4i", 0.2571, 0, 0.7403], ["S", "8j", 0.2426, 0.3385, 0.7437]], "relaxed_in": "r²SCAN+rVV10", "starting_structure": "a calculated one from the Alexandria database"}, "values": {"band_gap_eV": 3.12, "gap_type": "direct", "valence_top_at": "zone-boundary point k = (0, 1, 0)", "conduction_bottom_at": "zone-boundary point k = (0, 1, 0)", "least_direct_gap_eV": 3.12, "band_gap_with_spin_orbit_eV": null}, "ground_state": {"method": "r²SCAN+rVV10", "program": "dft", "energy_above_hull_meV_per_atom": 8, "band_gap_eV": 1.01, "band_gap_with_spin_orbit_eV": 0.97, "magnetic_order": "ferromagnetic", "kind_of_order_is_decided_in_this_method": false}, "notes_on_the_results": {"notes": ["Both edges belong to the majority spin.", "The valence bands are as high at Γ, to within 0.01 eV.", "HSE06 with spin–orbit coupling isn't set up here for magnets. The change that the coupling makes in r²SCAN+rVV10 would leave a gap of 3.09 eV, but what it does to this partly filled shell there needn't hold in HSE06.", "The remaining notes are on the crystal's structure and ground state.", "The magnetic order is undecided, since the lowest states are too close to rank with confidence. The spins lie 7.0 Å or more apart and hardly couple, so they would be paramagnetic at all but the lowest temperatures."]}, "run_times": {"this_property": ["HSE06 single point with band energies (12 atoms, 3×3×3 k-mesh, bands at 7 k-points, spin-polarised): 4.6 min on 32 vCPUs (Intel Xeon)."]}}